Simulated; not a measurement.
{"formula": "BaSrCa2Te4", "space_group": "P2/m", "property": "dielectric response", "method": {"name": "r²SCAN perturbation theory for the field, and r²SCAN+rVV10 finite displacements for the vibrations, at 0 K", "program": "dft", "known_error": "In our tests against measurements, in r²SCAN, electronic permittivities of main-group and closed-shell compounds were typically 4% too high (65 crystals), and static ones under 20 were 4% off (85, mostly measured at room temperature)."}, "notes": ["The indices and the reflectance, at normal incidence, hold well below the gap and above the vibrations, and the polarisability is by Clausius and Mossotti's relation. A single permittivity is a mean over directions, and the single index and the reflectance follow from the mean electronic permittivity. The principal indices are listed lowest first, and the birefringence is their spread.", "Tensors have x along a and y in the plane of a and b, and a Born tensor is that of the atom at its site's listed position, with a row for each direction of the field. An element's sites are numbered in the structure's order.", "The listed frequencies are harmonic, at Γ and transverse, with each degenerate set given once. Stability away from Γ wasn't calculated.", "The values leave out spin–orbit coupling.", "The remaining notes are on the crystal's structure and ground state.", "The gap in r²SCAN+rVV10 is typically 20 to 30% too narrow, by our tests.", "With spin–orbit coupling a gap in r²SCAN+rVV10 is usually too narrow, so it needn't be nearer the real one than the gap without."], "values": {"static_permittivity": 11.2, "electronic_permittivity": 5.7, "ionic_permittivity": 5.46, "refractive_index": 2.39, "principal_refractive_indices": [2.384, 2.385, 2.395], "birefringence": 0.011, "reflectance_below_the_gap": 0.168, "electronic_polarisability_Å3_per_formula_unit": 41.9, "static_permittivity_tensor": [[11.2, 0, 0], [0, 11.1, 0], [0, 0, 11.2]], "electronic_permittivity_tensor": [[5.69, 0, 0], [0, 5.68, 0], [0, 0, 5.73]], "born_charges_e": [{"site": "Ba", "mean": 2.55, "tensor": [[2.49, 0, 0.02], [0, 2.46, 0], [0.02, 0, 2.72]]}, {"site": "Sr", "mean": 2.4, "tensor": [[2.31, 0, -0.01], [0, 2.34, 0], [-0.02, 0, 2.56]]}, {"site": "Ca1", "mean": 2.37, "tensor": [[2.47, 0, 0.01], [0, 2.43, 0], [0.01, 0, 2.21]]}, {"site": "Ca2", "mean": 2.32, "tensor": [[2.38, 0, -0.01], [0, 2.42, 0], [-0.01, 0, 2.17]]}, {"site": "Te1", "mean": -2.41, "tensor": [[-2.41, 0, 0], [0, -2.4, 0], [0, 0, -2.41]]}, {"site": "Te2", "mean": -2.42, "tensor": [[-2.42, 0, -0.01], [0, -2.41, 0], [-0.01, 0, -2.42]]}], "infrared_active_frequencies_cm-1": [50, 51, 74, 97, 98, 102, 106, 119, 127, 138, 145, 154, 160, 190, 194], "permittivity_that_each_adds": [0.02, 0.02, 0.06, 0.42, 0.46, 0.07, 0.01, 1.53, 0.13, 0.76, 0.84, 0.32, 0.54, 0.08, 0.21], "other_optical_frequencies_cm-1": [79, 81, 94, 95, 106, 115], "highest_polar_longitudinal_frequency_cm-1": 212}, "structure": {"cell": {"a": 8.077, "b": 4.66, "c": 8.091, "beta": 109.4}, "sites": [["Ba", "1a", 0, 0, 0], ["Sr", "1e", 0.5, 0.5, 0], ["Ca", "1f", 0, 0.5, 0.5], ["Ca", "1g", 0.5, 0, 0.5], ["Te", "2m", 0.2503, 0, 0.7331], ["Te", "2n", 0.2632, 0.5, 0.2716]], "relaxed_in": "r²SCAN+rVV10", "starting_structure": "a calculated one from the Alexandria database"}, "ground_state": {"method": "r²SCAN+rVV10", "program": "dft", "energy_above_hull_meV_per_atom": 22, "magnetic_order": "none"}, "notes_on_the_results": {"notes": ["Of the 5.46 that the ions add to the mean permittivity, 1.53 comes from the vibration at 119 cm⁻¹ (kinetic energy 44% Sr, 33% Te and 18% Ba), 0.84 from that at 145 cm⁻¹ (79% Ca and 16% Te) and 0.76 from that at 138 cm⁻¹ (79% Ca and 18% Te). The lowest vibration that adds 0.1 or more is at 97 cm⁻¹ (55% Ba, 24% Te, 11% Sr and 10% Ca), and adds 0.42. The polar vibrations' mean frequency, weighted by what each adds and taken over inverse squares, is 126 cm⁻¹. That leaves out those under 97 cm⁻¹, which together add only 0.10.", "The lowest optical vibration's kinetic energy is 61% Te, 20% Ba and 13% Sr, and the highest one's 88% Ca.", "The structure's symmetry forbids piezoelectricity."]}, "run_times": {"this_property": ["r²SCAN+rVV10 finite-difference Γ-point phonons with their ground state (8 atoms, 54 k-points): 42 s on 16 vCPUs (AMD EPYC).", "r²SCAN DFPT permittivity and Born charges with their ground state (8 atoms, 54 k-points, further k-points of its own for the field's response): 69 s on 16 vCPUs (Intel Xeon).", "Together these used 30 vCPU-minutes."]}}